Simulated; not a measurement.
{"property": "how strain changes a hop's barrier", "host": "bixbyite Y2O3", "formula": "Y2O3", "defect": "F on a site of O paired with a vacancy of O", "symbol": "F_O–v_O", "method": "Plane-wave PAW DFT, in a supercell of 160 sites with one k-point away from Γ, Gaussian smearing of 0.01 eV and no symmetry, at 0 K and without vibrations, dispersion or spin–orbit coupling. The starts are the lowest form and the highest saddle of the lowest path for long-range travel that a search with elastic bands had found in r²SCAN, without strain and with an older build. That path keeps the vacancy within 4.7 Å of the guest. r²SCAN relaxed the atoms to 0.005 eV/Å without strain, and to 0.01 at each strain of the series. The saddle, to twice those forces, came from a minimum-mode search that tested its curvature and order once but not its ends, and was mostly followed by relaxations across that mode and our own Newton steps along it. HSE06 and PBEsol each moved the atoms again, without strain. Each method has its own lattice and elastic constants, and its cutoff's middle is 570 eV in r²SCAN, 510 eV in HSE06 and 510 eV in PBEsol. Each relaxed cell was searched for lower electronic states. A strained one starts from the unstrained structure and magnetic order, so another form may come lower under strain. Dipoles come from the stress less the perfect supercell's, averaged over the defect's own symmetry. Charged formation energies have Kumagai and Oba's correction, with r²SCAN's static permittivity and its slope in the strain. Their dipoles take the band edge's own slope, in place of the program's estimated offset. A barrier is a plain difference of energies.", "known_error": "This kind missed its check against measurements. The main methods missed five measured migration volumes, all small, by 93% of their mean size on average. Only one was in a host with a gap, germanium, where r²SCAN has the right sign but over twice the size. No saddle's anisotropy was checked. A migration volume can depend on the supercell's size, mostly in oxides and Ge. In r²SCAN a larger supercell changed 13 of 77 migration volumes by over 10% and 0.5 Å³, with a median of 19% among those. Ten of them were among the 32 in oxides, and two among the five in Ge.", "definitions": "Strain and stress are positive in tension. The conventional cell's a lies along x and its b in the plane of x and y, and tensors are listed as xx, yy, zz, yz, xz and xy. The elastic dipole is minus the formation energy's slope in the strain, with the atoms' chemical potentials fixed. The relaxation volume is that energy's slope in the pressure, where 1 Å³ is 6.24 meV/GPa. It's the crystal's change of volume at a fixed number of sites. An atom's listed neighbours are only its nearest, and may leave out bonds that are over about a tenth longer. So these volumes and the series leave out the new site that a vacancy's atom may take elsewhere, which its formation volume and enthalpy would include. A charged defect's values depend on where its electrons go, and have the Fermi level tied to the valence band's top unless they name the conduction band. Where a strain splits either edge, dipoles and slopes take its mean. The barrier is the saddle's energy over the lowest form's, which needn't lie beside it, and leaves out the defect's formation. The migration dipole is the saddle's less the mean over the lowest form's orientations, and a positive migration volume means that pressure raises the barrier. Under biaxial strain the crystal is a film on the named plane with a free face, and under uniaxial stress a bar along the named direction with free sides, both by linear elasticity. Slopes are for the printed orientation under each equivalent plane or direction. The series takes at each sign the one that lowers the energy most, as if the defect could turn, and does so for the form and the saddle separately, so it gives the easiest copy of this hop, which needn't be enough for long-range travel. The barrier's slopes hold only while a strain splits the lowest form's orientations by less than kT.", "notes": ["Another saddle on the path lay within 0.15 eV of this one, and could become the highest under strain.", "Another form lay within 0.15 eV of the lowest, and could fall below it under strain.", "This charge needn't be the stable one at a given Fermi level.", "The series has no value for the saddle at a biaxial strain of +2%, since its run didn't finish."], "host_crystal": {"space_group": "Ia-3", "a_b_c_Å": {"r²SCAN": [10.609, 10.609, 10.609], "HSE06": [10.587, 10.587, 10.587], "PBEsol": [10.544, 10.544, 10.544]}, "volume_per_atom_Å3": {"r²SCAN": 14.93, "HSE06": 14.83, "PBEsol": 14.65}, "bulk_modulus_GPa": {"r²SCAN": 149, "HSE06": 149, "PBEsol": 149}, "elastic_constants_in_r²SCAN_GPa": {"C11": 223, "C12": 112, "C44": 75}, "band_gap_eV": {"r²SCAN": 4.67, "HSE06": 5.69, "PBEsol": 4.12}, "gap_under_pressure_meV_per_GPa": {"r²SCAN": 27.2, "HSE06": 28.9, "PBEsol": 25.6}}, "lowest_form": {"charge": 1, "net_spin_μB": 0, "structure_in_r²SCAN": {"point_group_within_0.1_Å": "1", "in_words": "One F has 4 Y at 2.35 to 2.41 Å, and lies on a site of O, which in the perfect crystal has 4 neighbours at a mean 2.28 Å. A site of O, which in the perfect crystal has 4 neighbours at a mean 2.28 Å, is empty, with 4 Y at 2.29 to 2.39 Å from its middle.", "nearest_atoms_Å": ["F -0.01 -1.17 1.05", "Y -1.71 0.04 -0.04", "Y 1.43 2.69 0.03", "Y 1.44 0.29 -2.71", "Y 1.46 -0.30 2.72", "Y -1.27 2.70 -2.36", "Y -1.30 -2.71 2.36", "Y 1.46 -2.71 -0.07"]}, "elastic_dipole_eV": {"r²SCAN": [2.9, 2.1, 2.5, 0.8, -0.3, 0.4], "HSE06": [3.2, 2.1, 2.6, 0.8, -0.2, 0.3], "PBEsol": [3.0, 2.1, 2.5, 0.7, -0.2, 0.4]}, "relaxation_volume_Å3": {"r²SCAN": 2.7, "HSE06": 2.8, "PBEsol": 2.7}, "relaxation_volume_with_the_Fermi_level_at_the_conduction_band_Å3": {"r²SCAN": 7.1, "HSE06": 7.4, "PBEsol": 6.8}}, "saddle": {"charge": 1, "net_spin_μB": 0, "structure_in_r²SCAN": {"point_group_within_0.1_Å": "1", "in_words": "One F has 4 Y at 2.27 to 2.40 Å and 1 O at 2.69 Å, and lies 0.25 Å from a site of O, which in the perfect crystal has 4 neighbours at a mean 2.28 Å. One O lies between the sites, with 2 Y at 2.11 to 2.17 Å and 1 Y at 2.65 Å. A site of O, which in the perfect crystal has 4 neighbours at a mean 2.28 Å, is empty, with 2 Y at 2.12 to 2.14 Å and 2 Y at 2.35 to 2.41 Å from its middle. A site of O, which in the perfect crystal has 4 neighbours at a mean 2.28 Å, is empty, with 4 Y at 2.31 to 2.44 Å from its middle.", "nearest_atoms_Å": ["F 0.61 -1.97 -1.19", "O 0.30 0.32 0.18", "Y -0.76 2.05 0.77", "Y -1.00 -0.52 -1.98", "Y 2.00 -0.99 0.49", "Y 2.07 -3.42 -2.15", "Y -3.38 2.08 -2.10", "Y -0.72 -3.34 0.27", "Y -3.40 -0.30 0.61", "Y -0.45 -0.70 3.20", "Y 2.03 2.15 3.31"]}, "elastic_dipole_eV": {"r²SCAN": [5.3, 4.5, -3.2, 0.1, -1.7, -2.0], "HSE06": [5.8, 4.6, -2.7, 0.1, -1.3, -1.7], "PBEsol": [4.6, 4.4, -3.2, 0.4, -1.8, -2.3]}, "relaxation_volume_Å3": {"r²SCAN": 2.3, "HSE06": 2.8, "PBEsol": 2.1}, "relaxation_volume_with_the_Fermi_level_at_the_conduction_band_Å3": {"r²SCAN": 6.7, "HSE06": 7.4, "PBEsol": 6.2}}, "hop": {"largest_moves_between_its_ends": "O by (-0.7, -0.2, -2.2) Å", "barrier_eV": {"r²SCAN": 2.07, "HSE06": 2.16, "PBEsol": 1.92}, "migration_dipole_eV": {"r²SCAN": [2.8, 2.0, -5.7, 0.1, -1.7, -2.0], "HSE06": [3.2, 2.0, -5.3, 0.1, -1.3, -1.7], "PBEsol": [2.1, 1.9, -5.7, 0.4, -1.8, -2.3]}, "migration_volume_Å3": {"r²SCAN": -0.4, "HSE06": 0.0, "PBEsol": -0.6}, "slopes_of_the_barrier": {"meV_per_%_of_biaxial_strain": {"(0 0 1)": {"r²SCAN": -105, "HSE06": -105, "PBEsol": -98}, "(0 1 0)": {"r²SCAN": 50, "HSE06": 41, "PBEsol": 56}, "(1 0 0)": {"r²SCAN": 65, "HSE06": 65, "PBEsol": 60}}, "meV_per_%_of_strain_under_uniaxial_stress": {"[1 1 0]": {"r²SCAN": -18, "HSE06": -22, "PBEsol": -12}, "[1 -1 0]": {"r²SCAN": -66, "HSE06": -62, "PBEsol": -66}, "[1 0 -1]": {"r²SCAN": -1, "HSE06": 0, "PBEsol": 1}, "[1 0 1]": {"r²SCAN": 41, "HSE06": 32, "PBEsol": 44}, "[0 1 -1]": {"r²SCAN": 28, "HSE06": 27, "PBEsol": 29}, "[0 1 1]": {"r²SCAN": 25, "HSE06": 25, "PBEsol": 19}}}, "classical_rates_with_an_assumed_prefactor_of_1e13_per_s": {"at_400_°C": {"log10_of_hops_per_s": {"r²SCAN": -2.5, "HSE06": -3.2, "PBEsol": -1.3}, "factor_at_1_GPa_of_pressure": {"r²SCAN": 1.0, "HSE06": 1.0, "PBEsol": 1.1}, "range_of_the_methods_in_decades": 1.8}}}, "agreement_of_the_methods": "Each of the defect's volumes and slopes has 3 methods. Of the 13 that aren't close to zero, they agree on every sign, and their range is a median 17% of the largest size.", "series_in_r²SCAN": {"hydrostatic_pressure": {"volume_change_%": [-1.5, 0.0, 1.5], "pressure_GPa": [2.31, 0.0, -2.16], "lowest_form": {"mean_distance_from_F_to_its_4_nearest_Y_Å": [2.37, 2.385, 2.399], "mean_distance_from_an_empty_site_of_O_to_its_neighbours_Å": [2.328, 2.346, 2.364]}, "saddle": {"mean_distance_from_F_to_its_4_nearest_Y_Å": [2.333, 2.345, 2.357], "mean_distance_from_an_empty_site_of_O_to_its_neighbours_less_any_that_has_left_its_site_Å": [2.308, 2.325, 2.341]}, "barrier_eV": [2.063, 2.07, 2.073]}, "biaxial_strain_on_(0 0 1)_unless_another_is_named": {"strain_%": [-2.0, -1.0, 0.0, 1.0, 2.0], "stress_GPa": [-4.7, -2.29, 0.0, 2.16, 4.2], "volume_change_per_unit_strain": 0.99, "lowest_form": {"plane": ["(1 0 0)", "(1 0 0)", null, "(0 1 0)", "(0 1 0)"], "mean_distance_from_F_to_its_4_nearest_Y_Å": [2.372, 2.378, 2.385, 2.397, 2.411], "mean_distance_from_an_empty_site_of_O_to_its_neighbours_Å": [2.334, 2.34, 2.346, 2.362, 2.379]}, "saddle": {"plane": ["(1 0 0)", "(1 0 0)", null, "(0 0 1)", null], "mean_distance_from_F_to_its_4_nearest_Y_Å": [2.334, 2.339, 2.345, 2.353, null], "mean_distance_from_an_empty_site_of_O_to_its_neighbours_less_any_that_has_left_its_site_Å": [2.308, 2.316, 2.325, 2.335, null]}, "barrier_eV": [1.953, 2.012, 2.07, 1.974, null]}, "uniaxial_stress_along_[1 1 0]_unless_another_is_named": {"strain_%": [-1.0, 0.0, 1.0], "stress_GPa": [-1.81, 0.0, 1.76], "volume_change_per_unit_strain": 0.4, "lowest_form": {"direction": ["[0 1 -1]", null, "[1 0 -1]"], "mean_distance_from_F_to_its_4_nearest_Y_Å": [2.381, 2.385, 2.387], "mean_distance_from_an_empty_site_of_O_to_its_neighbours_Å": [2.344, 2.346, 2.356]}, "saddle": {"direction": ["[1 0 1]", null, "[1 -1 0]"], "mean_distance_from_F_to_its_4_nearest_Y_Å": [2.34, 2.345, 2.35], "mean_distance_from_an_empty_site_of_O_to_its_neighbours_less_any_that_has_left_its_site_Å": [2.317, 2.325, 2.328]}, "barrier_eV": [2.038, 2.07, 2.014]}}, "run_times": ["r²SCAN relaxation and search for lower states of the perfect supercell, in the DFT code (160 atoms): 117 s on 16 vCPUs (AMD EPYC).", "r²SCAN relaxation and search for lower states, in the DFT code (159 atoms): 241 s on 16 vCPUs (AMD EPYC).", "r²SCAN relaxations and searches for lower states under strain of the perfect supercell, in the DFT code, 8 runs (160 atoms): 205 to 550 s each on 16 vCPUs (AMD EPYC).", "r²SCAN relaxations and searches for lower states under strain, in the DFT code (159 atoms): 2,613 s on 16 vCPUs (AMD EPYC).", "r²SCAN saddle search and search for lower states, in the DFT code (159 atoms): 688 s on 16 vCPUs (AMD EPYC).", "r²SCAN saddle searches and searches for lower states under strain, in the DFT code (159 atoms): 4,642 s on 16 vCPUs (AMD EPYC).", "HSE06 relaxation and search for lower states of the perfect supercell, in the DFT code (160 atoms): 39 s on one H200.", "HSE06 relaxation and search for lower states, in the DFT code (159 atoms): 45 s on one H200.", "HSE06 saddle search and search for lower states, in the DFT code (159 atoms): 66 s on one H200.", "PBEsol relaxation and search for lower states of the perfect supercell, in the DFT code (160 atoms): 136 s on 8 vCPUs (AMD EPYC).", "PBEsol relaxation and search for lower states, in the DFT code (159 atoms): 313 s on 8 vCPUs (AMD EPYC).", "PBEsol saddle search and search for lower states, in the DFT code (159 atoms): 1,151 s on 8 vCPUs (AMD EPYC)."]}